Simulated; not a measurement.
{"formula": "Sr4Sn4O11", "space_group": "Pm", "property": "spin–orbit splittings at the band edges", "method": {"name": "r²SCAN with spin–orbit coupling", "program": "dft", "known_error": "In our tests on 11 semiconductors with no atom heavier than tellurium, r²SCAN's split-off energies were typically 5% under the measured ones (in Carrier and Wei, arXiv:cond-mat/0403409), while its gaps are usually too narrow, and its spin splittings have had only one test against measurement (Sakano et al., arXiv:1205.3005)."}, "notes": ["The bands, and so the gap, were made self-consistent with spin–orbit coupling, with no atom moved.", "Coordinates of k are in the reciprocal axes of the conventional cell.", "The remaining notes are on the crystal's structure and ground state.", "The gap of an oxide of Zn, Cd, In or tetravalent Sn in r²SCAN is often half the real one."], "values": {"r²SCAN_gap_without_the_coupling_eV": 0.3, "r²SCAN_gap_with_the_coupling_eV": 0.3, "valence_top_at": "zone-boundary point k = (0.5, 0.5, −0.5)", "conduction_bottom_at": "zone-boundary point k = (0, 0.5, 0)", "valence_spin_splitting_meV": 0, "valence_spin_splitting_coefficient_α_eV_Å": "under 0.05", "conduction_spin_splitting_meV": 0, "conduction_spin_splitting_coefficient_α_eV_Å": "under 0.05"}, "structure": {"cell": {"a": 5.796, "b": 7.876, "c": 5.824, "beta": 90.27}, "sites": [["Sr", "1a", 0, 0, 0], ["Sr", "1a", 0.4947, 0, 0.5038], ["Sr", "1b", 0.5007, 0.5, 0.5618], ["Sr", "1b", 0.9846, 0.5, 0.0569], ["Sn", "2c", 0.4938, 0.2506, 0.0311], ["Sn", "2c", 0.997, 0.26, 0.5311], ["O", "1a", 0.5684, 0, 0.0539], ["O", "1a", 0.9301, 0, 0.5417], ["O", "1b", 0.4169, 0.5, 0.0055], ["O", "2c", 0.2144, 0.2208, 0.2479], ["O", "2c", 0.2789, 0.213, 0.7504], ["O", "2c", 0.7117, 0.2925, 0.3091], ["O", "2c", 0.772, 0.2866, 0.8119]], "relaxed_in": "r²SCAN", "starting_structure": "a calculated one from the Open Quantum Materials Database"}, "ground_state": {"method": "r²SCAN", "program": "dft", "energy_above_hull_meV_per_atom": 84, "magnetic_order": "none"}, "notes_on_the_results": {"notes": ["Without the coupling, neither edge is a threefold level that lies clear of the other bands, so no split-off energy is given.", "Spins at the valence edge: the band's two branches lie within 1 meV of each other. Near the zone-boundary point k = (0.5, 0.5, −0.5) they have no splitting that is linear in k, or one with a coefficient under 0.05 eV Å. The fit gives about 0.024, which is too small to be resolved here.", "Spins at the conduction edge: the band's two branches lie within 1 meV of each other. Near the zone-boundary point k = (0, 0.5, 0) they have no splitting that is linear in k, or one with a coefficient under 0.05 eV Å. The fit gives about 0.040, which is too small to be resolved here."]}, "run_times": {"this_property": ["r²SCAN+SOC single point with band energies (19 atoms, 60 k-points, with a search for the band edges over many further k-points): 2.0 min on 16 vCPUs (AMD EPYC)."]}}